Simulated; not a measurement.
{"formula": "BaZnGa", "space_group": "Cmce", "property": "orbital make-up of the electronic states", "method": {"name": "r²SCAN, with Löwdin's projections of the states", "program": "our DFT code", "known_error": "In our tests on 61 crystals, our DFT code and VASP agreed within 0.05 eV on a centre and 1 point on a share nine times in ten, but another choice of orbitals often changes a share by 10 to 60% of itself, and typically moves a centre by 0.1 eV, or by 0.3 for an early metal's d and 0.7 for a metal's p."}, "notes": ["Our DFT code projects the states on free atoms' orbitals, made orthogonal by Löwdin's method, and our own script averages over energy, so counts and shares are approximate.", "A shell's centre is the mean energy of the middle 80% of its filled states, over all its element's atoms, and its marks are the means around their 10% and 90% points. Its count includes its share of the bonds, so a formally empty shell has one too.", "In our tests against measurement (in arXiv:1505.05245 and arXiv:2007.11150), r²SCAN put the d states of Zn and Cd 1.6 to 3.2 eV too high.", "Energies are from the Fermi level, and states are counted down to −17 eV. A shell may have gaps between its marks, so its centre is a mean and needn't be a level. Weight in a distant band can pull a mark far out, and the centre too.", "Densities of states are of both spins, and are converged to about 5%, except beside narrow peaks and in dips. Those at the Fermi level are averaged over about 0.1 eV, so beside a steep edge they take in its tail.", "The rest of the states lies in shells that aren't named, such as most elements' outer s, or in no orbital, as between the atoms. Most metals' empty p shells aren't projected on, so their neighbours' counts and shares take in part of that weight.", "The empty d shell of Ba is projected on for the shares, and not for the counts.", "The d shell of Ba is wide enough to take in part of the neighbours' states, so its weight at the Fermi level can be too high.", "These states are calculated without spin–orbit coupling, which would split Ba 5p."], "values": {"filled_shells": {"Ba 5p": {"electrons_per_atom": 6.0, "centre_eV": -13.77, "lower_mark_eV": -14.0, "upper_mark_eV": -13.6}, "Zn 3d": {"electrons_per_atom": 10.0, "centre_eV": -7.23, "lower_mark_eV": -7.5, "upper_mark_eV": -7.0}, "Ga 4s": {"electrons_per_atom": 1.5, "centre_eV": -5.92, "lower_mark_eV": -7.8, "upper_mark_eV": -2.3}, "Ga 4p": {"electrons_per_atom": 3.1, "centre_eV": -1.65, "lower_mark_eV": -6.0, "upper_mark_eV": -0.2}}, "states_at_the_fermi_level_per_eV_per_atom": 0.74, "mean_states_per_eV_per_atom_in_ranges_from_the_fermi_level": {"−1.5 to 0 eV": 0.66, "−0.3 to 0 eV": 0.95, "0 to 0.3 eV": 0.58, "0 to 1.5 eV": 0.59}, "shares_at_the_fermi_level_percent": {"Ga 4p": 43, "Ba 5d": 35, "Ga 4s": 2, "Zn 3d": 1, "the rest": 19}, "states_at_the_fermi_level_per_eV_per_atom_of_its_element": {"Ba 5d": 0.78, "Zn 3d": 0.014, "Ga 4s": 0.055, "Ga 4p": 0.95}}, "structure": {"cell": {"a": 10.247, "b": 8.809, "c": 7.625}, "sites": [["Ba", "8e", 0.25, 0.1237, 0.25], ["Zn", "8f", 0, 0.1286, 0.5826], ["Ga", "8f", 0, 0.1232, 0.9145]], "relaxed_in": "r²SCAN", "starting_structure": "a calculated one from the Alexandria database"}, "ground_state": {"method": "r²SCAN", "program": "our DFT code", "energy_above_hull_meV_per_atom": 44, "magnetic_order": "none"}, "notes_on_the_results": {"notes": ["Within 1.5 eV of the Fermi level the density of states, per eV and atom and averaged over about 0.1 eV, is highest (1.02) at −0.20 eV. It stays above half of that from −1.28 to +1.08 eV. Within 1.5 eV of the Fermi level it is lowest (0.30) at the lower end of that range."]}, "run_times": {"this_property": ["Our DFT code, r²SCAN single point with density of states, 2 runs (12 atoms, 180 k-points, 900-point k-mesh for the density of states): 46 to 56 s each on 16 vCPUs (Intel Xeon).", "Of these, the runs added for the analysis of the shells (methods run: r²SCAN) used 12 vCPU-minutes.", "Of these, the runs added for the analysis of the Fermi level (methods run: r²SCAN) used 15 vCPU-minutes.", "A calculation may also rest on runs that weren't added for it."]}}